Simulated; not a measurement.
{"formula": "LuNiSi2", "space_group": "Cmcm", "property": "phonon-limited electrical resistivity", "method": {"name": "Harmonic phonons and their coupling to the electrons by linear response in r²SCAN, without spin–orbit coupling, and then the Boltzmann equation, whose result our own script scales to the converged plasma energy", "program": "dft", "known_error": "In our tests it gave 0.35 to 1.6 times the measured resistivities of 37 compounds, and typically 0.85 times."}, "notes": ["The mesh of phonons stands for a supercell 12 Å wide. The electrons' smearing of 0.4 eV, with which the phonons were calculated, can hide a weak charge-density wave. For the sums over the Fermi surface, the phonons and their coupling were interpolated onto a much denser mesh.", "The resistivity that is given without an axis is the inverse of the conductivity's mean over directions, the mean free path is a mean too, and the plasma energy a root mean square.", "In our tests on 20 superconductors, λ in r²SCAN was typically 1.5 times the value inferred from experiment."], "caution": "Some of these results are doubtful; see the notes after them.", "structure": {"cell": {"a": 3.861, "b": 16.457, "c": 3.881}, "sites": [["Lu", "4c", 0, 0.105, 0.25], ["Ni", "4c", 0, 0.3251, 0.25], ["Si", "4c", 0, 0.4601, 0.25], ["Si", "4c", 0, 0.7494, 0.25]], "relaxed_in": "r²SCAN", "starting_structure": "a calculated one from the Materials Project"}, "values": {"resistivity_300K_microohm_cm": 18, "resistivity_by_axis_300K_microohm_cm": {"a": 15, "b": 30, "c": 14}, "resistivity_rise_300K_percent_per_K": 0.38, "resistivity_77K_microohm_cm": 2.4, "resistivity_of_8nm_wire_along_best_of_three_axes_300K_microohm_cm": 27, "current_weighted_mean_free_path_300K_nm": 8.6, "drude_lifetime_300K_fs": 11, "electronic_thermal_conductivity_by_wiedemann_franz_300K_W_per_m_K": 42, "plasma_energy_eV": 4.9, "plasma_energy_by_axis_eV": {"a": 5.3, "b": 4.0, "c": 5.4}, "root_mean_square_fermi_speed_1e6_m_per_s": 0.68, "states_of_both_spins_at_fermi_level_per_eV_per_atom": 0.32, "electron_phonon_coupling_lambda": 0.39, "transport_electron_phonon_coupling": 0.39, "phonon_energy_below_which_half_of_the_transport_coupling_lies_meV": 19, "phonon_energy_below_which_half_of_the_resistivity_at_77K_lies_meV": 12}, "ground_state": {"method": "r²SCAN", "program": "dft", "energy_above_hull_meV_per_atom": 0, "magnetic_order": "none"}, "notes_on_the_results": {"notes": ["In μΩ cm, the resistivity is 1207 times the transport coupling, λ_tr, over the square of the plasma energy in eV, times 0.93 for how fully 300 K excites the phonons, and times 0.99 for the rest: the current favours the states that scatter least, and the bands change within kT of the Fermi level. The rise with temperature and the value at 77 K are by Ziman's formula, which at 77 K lay 10 to 80% above the full Boltzmann equation in our tests.", "The wire is a square one along c, the best of three directions at right angles, whose walls scatter every electron diffusely. Wires in other directions may differ: in our two tests on cubic metals, they gave up to 7% more in NiAl, and about twice as much in ReO₃.", "The mean free path isn't scaled to the converged plasma energy, and its convergence with the mesh for the Fermi surface wasn't checked. With an eighth of the points on the mesh for the Fermi surface, the resistivity comes out 2% lower, and changes by up to 3% along single directions, and the wire's differs by 1%. The full mesh's density of states is within 3% of the converged one. The phonons' own mesh wasn't refined. The phonons were calculated directly at none of the wavevectors that would double the primitive cell, so an instability there could be missed.", "The remaining notes are on the crystal's structure and ground state.", "Learned potentials relaxed some other structures of this formula and put them higher, and DFT didn't calculate them, so one may still be lower."]}, "run_times": {"this_property": ["r²SCAN single point, 2 runs (8 atoms): 6 s (72 k-points) and 22 s (720 k-points) on 4 vCPUs (AMD EPYC).", "r²SCAN relaxation (8 atoms, 320 k-points, 4 steps): 10 s on 16 vCPUs (AMD EPYC).", "r²SCAN DFPT electron–phonon coupling with its ground state, Boltzmann resistivity and Eliashberg equations (8 atoms, 405 k-points, 15-point q-mesh, 7,680-point fine k- and q-mesh): 28 min on 60 vCPUs (Intel Xeon).", "Together these used 28 vCPU-hours."]}}